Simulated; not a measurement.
{"formula": "Li3Y2AlS6", "space_group": "C2/m", "property": "refractive index and optical absorption", "method": {"name": "r²SCAN by independent particles, moved to HSE06's gap, without excitons, local fields, phonons or spin–orbit coupling", "program": "dft", "known_error": "In our tests on 54 crystals with direct gaps over 1.2 eV, it missed the refractive index measured below the gap by 3% on average, while Abbe numbers were about a quarter too high, and absorption near the edge was often only half the measured."}, "notes": ["The onsets share the error of HSE06's gap. In our tests on 150 semiconductors to which it gave 1 to 4 eV, HSE06 missed the measured gap by 0.3 eV on average, and was up to about 1 eV too narrow in ionic ones.", "Coordinates of k are in the reciprocal axes of the conventional cell.", "The remaining notes are on the crystal's structure and ground state.", "The gap in r²SCAN is typically 20 to 30% too narrow, by our tests."], "structure": {"cell": {"a": 6.559, "b": 11.402, "c": 6.483, "beta": 109.15}, "sites": [["Li", "2a", 0, 0, 0], ["Li", "4g", 0, 0.3488, 0], ["Y", "4h", 0, 0.168, 0.5], ["Al", "2d", 0, 0.5, 0.5], ["S", "4i", 0.2706, 0, 0.7354], ["S", "8j", 0.2312, 0.3476, 0.7412]], "relaxed_in": "r²SCAN", "starting_structure": "a calculated one from the Alexandria database"}, "values": {"refractive_index_at_long_wavelengths": 2.33, "electronic_permittivity": 5.43, "refractive_index_at_589_nm": 2.45, "refractive_index_at_589_nm_by_polarisation": {"perpendicular to the ab plane": 2.35, "along a": 2.49, "along b": 2.49}, "birefringence_at_long_wavelengths": 0.112, "birefringence_at_589_nm": 0.145, "abbe_number": 15, "onset_of_direct_absorption_at_1_per_μm_eV": 3.46, "onset_above_band_gap_eV": 0.61, "onset_of_direct_absorption_at_10_per_μm_eV": 3.74, "direct_absorption_at_589_nm_per_μm": 0, "efficiency_of_an_ideal_solar_cell_0.5_μm_thick_by_direct_absorption_percent": 1.2}, "ground_state": {"method": "r²SCAN", "program": "dft", "energy_above_hull_meV_per_atom": 67, "magnetic_order": "none"}, "notes_on_the_results": {"notes": ["Every transition is moved up by 0.51 eV, which makes the least direct gap 3.25 eV, as in HSE06. The band gap in HSE06 is 2.84 eV, and without phonons nothing is absorbed between the two.", "The transition across r²SCAN's least direct gap, at a point near k = (0.3, 1, −0.3), is forbidden or nearly so: its Kane energy 2|p|²/m is under 0.01 eV. The first transition at that point whose mean Kane energy is 1 eV or more lies 0.42 eV higher.", "The polarisations' onsets lie close together: their spread, from where one reaches 1 per μm to where all do, is 0.07 eV.", "Up to 10 eV, the mean ε₂, smoothed by 0.1 eV, has peaks of 5.3 at 4.7 eV and 12 at 7.3 eV.", "Sunlight (AM1.5G) offers 2.8 mA/cm² above the band gap of 2.84 eV, of which a film 500 nm thick on a mirror, with no reflection at its front, absorbs 0.5 by direct transitions. With only the radiative loss of a perfect absorber with that gap, a film's efficiency would be 1.2%. With so indirect a gap a real film also absorbs with a phonon's help, as silicon does, and could be far more efficient."]}, "run_times": {"this_property": ["HSE06 single point with band energies (12 atoms, 36 k-points, bands at 9 k-points): 18 s on 16 vCPUs (Intel Xeon).", "r²SCAN single point with independent-particle optics (12 atoms, 80 k-points, 90 bands, k·p interpolation between the k-points): 57 s on 4 vCPUs (Intel Xeon).", "r²SCAN single point with independent-particle optics (12 atoms, 80 k-points, 1 k-point for the optics, 32 empty bands): 21 s on 4 vCPUs (Intel Xeon).", "Together these used 10 vCPU-minutes."]}}